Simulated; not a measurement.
{"material": "amorphous Zr₆₉Hf₂₄Al₇ oxynitride with 50% N", "nominal_atomic_percent": {"Al": 2.72, "Hf": 9.33, "N": 30.56, "O": 30.56, "Zr": 26.83}, "how_its_cells_were_made": "The learned potential PET-MAD-S 1.6 cooled 6 melts of about 100 atoms (starting temperature 4100 to 4500 K) at 90 to 99 K/ps, with its pressure corrected to DFT's, to 45% of their starting temperature, and then to 300 K in a few ps. VASP, in r²SCAN+rVV10 without spin, then relaxed each glass's atoms and volume at 0 K. Springs kept the hot anions from pairing. So fast a quench leaves more disorder than a real glass has, and the composition may really crystallise or unmix.", "cell": "Number 6 of 6. One cell's values scatter about the glass's.", "atoms_in_the_cell": {"Al": 2, "Hf": 9, "N": 30, "O": 30, "Zr": 27}, "structure": {"method": "A learned potential's quench, last relaxed in r²SCAN+rVV10 by our DFT code.", "cubic_cell_side_angstrom": 10.804, "positions_angstrom": {"Al": [[8.61, 4.01, 0.12], [4.06, 3.69, 4.29]], "Hf": [[8.61, 10.17, 5.49], [8.25, 1.74, 8.12], [4.32, 8.84, 9.47], [0.42, 9.92, 2.17], [6.38, 4.91, 3.04], [2.89, 8.69, 6.58], [10.0, 2.41, 5.35], [1.25, 8.79, 9.79], [9.13, 7.62, 0.21]], "N": [[5.86, 9.73, 8.33], [4.69, 10.25, 0.23], [4.61, 8.03, 2.91], [7.43, 8.08, 9.88], [4.22, 5.11, 2.96], [7.8, 6.08, 4.02], [4.4, 7.58, 5.64], [7.1, 6.12, 7.22], [9.76, 6.87, 2.14], [7.09, 0.87, 6.36], [1.67, 8.27, 2.62], [1.74, 10.34, 0.46], [2.04, 5.02, 0.18], [1.71, 2.42, 0.46], [1.36, 2.02, 6.05], [10.3, 5.91, 5.49], [8.62, 0.19, 9.38], [3.86, 10.66, 3.07], [10.06, 0.87, 1.53], [2.82, 2.65, 3.15], [4.99, 7.01, 8.79], [6.39, 1.61, 8.88], [4.32, 2.3, 0.37], [9.68, 9.19, 3.71], [8.82, 1.11, 4.22], [4.35, 4.42, 8.07], [2.8, 9.81, 8.47], [2.89, 7.72, 10.73], [1.54, 4.48, 8.22], [8.28, 3.64, 4.49]], "O": [[7.84, 9.22, 1.39], [9.06, 3.35, 6.95], [5.62, 4.52, 5.13], [4.17, 2.3, 5.56], [4.12, 10.38, 5.85], [9.48, 2.78, 9.82], [3.72, 1.77, 8.39], [4.68, 5.01, 10.76], [6.99, 4.05, 10.05], [2.06, 7.2, 7.91], [5.64, 2.87, 3.12], [1.76, 7.42, 5.32], [0.16, 7.07, 10.24], [10.33, 9.29, 0.34], [7.89, 4.09, 1.81], [0.07, 9.94, 8.69], [8.63, 5.75, 10.43], [10.8, 3.39, 3.74], [1.62, 10.03, 5.76], [7.14, 8.96, 4.58], [10.34, 4.07, 1.08], [6.39, 0.37, 3.49], [6.99, 0.98, 1.02], [1.08, 0.56, 3.4], [6.69, 6.51, 1.55], [1.05, 1.58, 9.02], [9.81, 0.71, 6.69], [2.86, 4.8, 5.61], [8.72, 8.79, 6.9], [1.24, 5.8, 3.11]], "Zr": [[3.19, 5.84, 9.39], [1.18, 6.56, 1.21], [5.16, 5.81, 6.74], [2.74, 0.95, 4.56], [5.12, 1.1, 1.93], [8.4, 5.2, 5.92], [8.31, 0.23, 2.39], [3.42, 9.13, 1.62], [7.86, 7.8, 3.0], [0.68, 3.65, 10.01], [7.14, 8.11, 7.87], [5.26, 3.18, 9.53], [5.15, 9.4, 4.31], [6.48, 6.1, 10.35], [6.94, 2.09, 4.64], [5.31, 0.62, 7.39], [0.94, 0.34, 7.29], [9.49, 4.76, 2.95], [3.36, 3.87, 1.37], [0.09, 7.44, 4.04], [3.31, 6.74, 3.86], [2.9, 0.96, 10.24], [1.25, 5.78, 6.57], [6.93, 10.35, 10.24], [0.8, 2.27, 2.29], [2.83, 3.17, 7.12], [10.36, 0.58, 10.29]]}}, "density": {"method": "The volume that VASP's r²SCAN+rVV10 gave after the learned potential's quench.", "known_error": "It was 4% from the measured density (root mean square) in 45 oxide glasses and dense films.", "g_per_cm3": 6.62}, "thermal_conductivity": {"method": "Calculated by the harmonic theory of Allen and Feldman, in r²SCAN+rVV10 without spin, by our plane-wave PAW DFT code. That relaxed the cell's atoms again at its volume, to 0.003 eV/Å, and found its force constants by perturbation theory, at 500 eV and Γ. They were interpolated to 4×4×4 wavevectors, with the long-ranged forces of the Born charges. A mode's diffusivity sums its couplings to the others by the heat flux, and we gave that sum's delta function a Gaussian's standard deviation of 1.2 meV, which is four spacings of the lower half of the modes. The modes have Bose–Einstein statistics, and the structure is frozen at every temperature. Anharmonicity, the long free paths of sound waves, any electrons' heat and a film's interfaces are left out.", "known_error": "It usually reads low, and it failed its check on films. For about 55 bulk oxide glasses at room temperature, it gave a median 0.8 of the measured value, and 0.65 to 1.1 for eight in ten. About a quarter of those were measured as diffusivities, which we multiplied by our own heat capacities. For 19 oxide and nitride films the median was 0.8 too, but that range was 0.5 to 1.6, and it predicted the changes between one laboratory's films no better than assuming none. In–Zn and In–Ga–Zn oxides read 0.45 to 0.75, and no oxide of Hf or Zr could be checked. Other temperatures are nearly unchecked, and the cold values can be much lower still, as Si₃N₄'s was at 100 K.", "at_300_k_w_per_m_k": 0.884, "along_x_y_and_z_at_300_k_w_per_m_k": [0.875, 0.913, 0.863], "by_temperature_w_per_m_k": {"100 K": 0.425, "150 K": 0.598, "200 K": 0.726, "250 K": 0.818, "300 K": 0.884, "400 K": 0.965, "500 K": 1.01, "600 K": 1.04}}, "dielectric_response": {"method": "Perturbation theory in r²SCAN+rVV10 by our DFT code, on a shifted 2×2×2 mesh, with the ions' part from the harmonic modes at Γ. One soft mode can dominate that part in a cell.", "known_error": "These weren't themselves checked against measurements. In 356 oxide cells both constants were a median 2% above those of a method in VASP, whose static constant erred by about 25% against measured oxides. That one was 1.6 to 1.8 times too high for five of nine films with much La or Zr, and only 0.4 to 0.6 of the four highest measured constants, those of Nb₂O₅, SrTa₂O₆, LaLuO₃ and a bismuth borate.", "electronic_dielectric_constant": 6.41, "static_dielectric_constant": 29.5, "mean_born_charges_e": {"Al": 3.2, "Hf": 4.87, "N": -3.46, "O": -2.7, "Zr": 4.99}}, "run_times": ["r²SCAN+rVV10 relaxation, perturbation theory with a field and Allen–Feldman sums in our DFT code (98 atoms): 629 s on 16 vCPUs (AMD EPYC)."]}